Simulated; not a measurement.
{"material": "Hf0.5Zr0.5O2 with Y on 6.25% of the cation sites and compensating vacancies on 1.56% of the O sites, as a (111) film at +3% biaxial strain", "series": ["Hf0.5Zr0.5O2 with 2 X on cation sites and 1 anion vacancy, in a cell of 32 formula units, as a (111) film at +3% strain: the element X changes", "Hf0.5Zr0.5O2 with 2 Y on cation sites and 1 anion vacancy, in a cell of 32 formula units, as a (111) film: the strain changes", "Fluorite oxides with 2 Y on cation sites and 1 anion vacancy, in a cell of 32 formula units, as a (111) film at +3% strain: the host changes"], "method": "Plane-wave PAW DFT in our DFT code, with static nuclei, in a neutral periodic cell of 32 formula units, Hf15Zr15Y2O63. Structures were searched with the learned potential PET-MAD, which also proposed the steps, and relaxed on r²SCAN+rVV10's forces at the k-point (¼, ¼, ¼). Values in r²SCAN, PBEsol and LDA are each relaxed again in that functional, on its own lattice, and HSE06's are single points on the r²SCAN+rVV10 structures. Energies, gaps and charges are taken on four k-points that include Γ, after a search for lower electronic states, which also tries spin in the main method, and in the others if the gap is narrow. A gap is between the last filled and the first empty level there, a defect's included. The smooth cutoff is centred at 570 eV, or 510 eV in HSE06. The film is a bulk cell with no surfaces, whose plane is held at this strain from the same composition's stress-free polar phase (positive is tensile). It can stretch and shear out of that plane. The polar phase's long axis is a, its polar and spacer layers alternate along b, and its polar axis is c. Space groups are those of the pure oxides. The starting state was tested for a plateau by relaxing its atoms further, towards 0.001 eV/Å, and then its cell if they moved, and any fall of over 0.5 meV per formula unit was kept. The reversed states and any minimum on a route weren't tested so. The cations are in one fixed quasi-random arrangement. Coordinations are Hoppe's effective ones, with their weighted bond lengths. The dopants' and vacancies' sites aren't searched again in the reversed state, so it can differ in energy. Uniform reversal is a climbing elastic band on which the rows of anions along c are held in step, as is the ions' net shift along a and b. The atoms are otherwise free. A barrier is its top over the starting state. That top wasn't tested for a second unstable direction, so a lower way may lie beside it. The polarisation is half the charge that a reversal moves along c, by Berry phases. Those phases, and the images' and the reversed state's energies, are at (¼, ¼, ¼). The steepest slope is the field along c at which the band's own path would run downhill throughout. Nothing is relaxed in a field, so it only estimates the intrinsic coercive field. Real films switch by nuclei and moving walls, at lower fields. The free path holds no atoms, and its barrier depends on the cell's size. It was searched with PET-MAD, on which its way between the saddles rests. The other methods have only the saddle that is highest in the main one.", "known_errors": ["The checks against measurements give mean differences, for r²SCAN+rVV10 unless another method is named. Our marks were set beforehand. A value's is in brackets, and changes between compositions or stresses have to be within 50% of their size, with 80% going the right way.", "The polarisation by the tetragonal route, against spontaneous ones inferred from Y-doped HfO2 films: 12% off on 3 values (mark 20%). This met our marks.", "That polarisation, against √3 times the remanent one of (111) HfO2 films with Ce, Y or Zr: 2.1 times as large on 5 values (mark 20%); the changes are 46% off; 2 of 2 go the right way. This missed our marks. A remanent value counts only the part of a film that is polar and switches.", "The steepest slope of a uniform reversal's energy against its polarisation, on the route where it's least, against the coercive fields along c of (111) HfO2 films with Ce, Y or Zr: 7.7 times as large on 5 values (mark 50%). This missed our marks. Films switch by nuclei and moving walls.", "Barriers have no measured values. Other dopants weren't checked, nor the effects of vacancies or strain.", "VASP's r²SCAN+rVV10 differs by 4% on 22 barriers (of 74 meV per formula unit on average).", "In undoped crystals, on 24 barriers (of 106 meV per formula unit on average), the differences from the RPA are 5% for r²SCAN+rVV10, 7% for r²SCAN, 5% for PBEsol, 9% for LDA and 12% for HSE06.", "The free path is searched twice, the second time harder, and the lower sound one is kept. ", "Our DFT code warns that the Berry phases' mesh is coarse, but 2×2×4 k-points changed 15 polarisations by 0.3% at most.", "Another quasi-random arrangement of the dopants changed 48 uniform barriers by 11% on average, and 37 meV per formula unit at most."], "doubts": ["Some of these results are doubtful; see the notes after them."], "starting_state": {"r²SCAN+rVV10": {"a_b_c_A": [5.323, 5.124, 5.137], "angles_deg": [92.1, 92.3, 92.0], "volume_per_cation_site_A3": 34.95, "by_element": {"Y": {"coordination": 6.4, "bond_A": 2.282, "bader_charge_e": 2.25}, "Hf": {"coordination": 6.5, "bond_A": 2.141, "bader_charge_e": 2.73}, "Zr": {"coordination": 6.3, "bond_A": 2.146, "bader_charge_e": 2.69}, "O": {"coordination": 3.3, "bond_A": 2.151, "bader_charge_e": -1.36}}, "mean_anion_shifts_from_fluorite_A": {"tetragonal_along_a": 0.358, "polar_along_c": 0.222, "antipolar_along_c": 0.229}, "mean_stress_in_the_plane_GPa": 8.1}, "gap_eV": {"r²SCAN+rVV10": 3.87, "HSE06": 4.99}}, "uniform_reversal": {"by the tetragonal structure": {"motion": "The threefold oxygens go back through their fluorite sites, and the same layers end polar.", "barrier_meV_per_formula_unit": {"r²SCAN+rVV10": 14.2, "r²SCAN": 11.9, "PBEsol": 12.5, "LDA": 12.7, "HSE06": 15.7}, "polarisation_uC_per_cm2": {"r²SCAN+rVV10": 37.8, "r²SCAN": 33.9, "PBEsol": 38.4, "LDA": 41.2}, "steepest_slope_as_a_field_there_and_back_MV_per_cm": {"r²SCAN+rVV10": [15.2, 7.1], "r²SCAN": [21.6, 6.5], "PBEsol": [19.2, 7.1], "LDA": [15.5, 7.9]}, "reversed_state's_energy_meV_per_formula_unit": {"r²SCAN+rVV10": 7.7, "r²SCAN": 7.3, "PBEsol": 7.3, "LDA": 6.8}, "r²SCAN+rVV10": {"tetragonal_minimum": "a distorted one, in which only 11% of the Hf and Zr that could have eight bonds keep them", "note": "A structure on the way lies below both polar states, so they're only metastable against it.", "polarisation_normal_to_the_film_uC_per_cm2": 21.2, "anions'_mean_travel_against_the_cations_A": 0.432, "effective_charge_of_an_anion_over_that_travel_e": -1.94, "images": {"charge_switched_uC_per_cm2": [0.0, 5.2, 11.2, 19.6, 31.3, 41.4, 46.8, 49.2, 53.1, 57.7, 63.2, 69.4, 75.5], "energy_meV_per_formula_unit": [0.0, 4.2, 8.5, 11.2, 8.4, -1.4, -7.9, -2.3, 10.0, 14.0, 13.6, 10.5, 7.7], "largest_force_left_eV_per_A": 0.08}}, "top": {"r²SCAN+rVV10": {"a_b_c_A": [5.293, 5.136, 5.112], "angles_deg": [92.3, 92.9, 92.2], "volume_per_cation_site_A3": 34.64, "by_element": {"Y": {"coordination": 6.5, "bond_A": 2.268, "bader_charge_e": 2.25}, "Hf": {"coordination": 6.1, "bond_A": 2.121, "bader_charge_e": 2.73}, "Zr": {"coordination": 6.1, "bond_A": 2.139, "bader_charge_e": 2.69}, "O": {"coordination": 3.2, "bond_A": 2.138, "bader_charge_e": -1.36}}, "mean_anion_shifts_from_fluorite_A": {"tetragonal_along_a": 0.325, "polar_along_c": -0.105, "antipolar_along_c": -0.113}, "mean_stress_in_the_plane_GPa": 4.7}, "gap_eV": {"r²SCAN+rVV10": 4.05, "HSE06": 5.16}}}, "with the layers changing roles": {"motion": "The spacer layers turn polar as the polar ones turn into spacers. Halfway is the Pbcn structure, or the tetragonal one where the antipolar shift vanishes.", "barrier_meV_per_formula_unit": null, "polarisation_uC_per_cm2": {"r²SCAN+rVV10": 37.0}, "reversed_state's_energy_meV_per_formula_unit": {"r²SCAN+rVV10": 4.6}, "no_field": "The r²SCAN+rVV10 band's top isn't at rest.", "antipolar_shift_near_halfway_A": {"r²SCAN+rVV10": 0.15}, "r²SCAN+rVV10": {"polarisation_normal_to_the_film_uC_per_cm2": 20.8, "anions'_mean_travel_against_the_cations_A": 0.423, "effective_charge_of_an_anion_over_that_travel_e": -1.94, "images": {"charge_switched_uC_per_cm2": [0.0, 4.9, 10.2, 16.4, 22.9, 20.1, 16.2, 16.4, 28.9, 43.3, 57.6, 67.3, 74.0], "energy_meV_per_formula_unit": [0.0, 2.6, 6.7, 11.5, 22.6, 16.1, 10.9, 10.5, 8.2, 7.2, 12.7, 9.0, 4.6], "largest_force_left_eV_per_A": 0.07}}, "top": {"r²SCAN+rVV10": {"a_b_c_A": [5.363, 5.127, 5.13], "angles_deg": [92.2, 91.9, 91.5], "volume_per_cation_site_A3": 35.21, "by_element": {"Y": {"coordination": 6.3, "bond_A": 2.277, "bader_charge_e": 2.25}, "Hf": {"coordination": 6.0, "bond_A": 2.117, "bader_charge_e": 2.73}, "Zr": {"coordination": 5.8, "bond_A": 2.12, "bader_charge_e": 2.69}, "O": {"coordination": 3.0, "bond_A": 2.127, "bader_charge_e": -1.36}}, "mean_anion_shifts_from_fluorite_A": {"tetragonal_along_a": 0.372, "polar_along_c": 0.092, "antipolar_along_c": 0.194}, "mean_stress_in_the_plane_GPa": 5.1}, "gap_eV": {"r²SCAN+rVV10": 3.92, "HSE06": 5.04}}}, "across the cation planes": {"motion": "The threefold oxygens go on through a plane of cations, by the Pbcm structure. That moves charge the opposite way to the other two routes.", "barrier_meV_per_formula_unit": {"r²SCAN+rVV10": 169.7, "r²SCAN": 181.5, "PBEsol": 169.1, "LDA": 170.6, "HSE06": 197.4}, "polarisation_uC_per_cm2": {"r²SCAN+rVV10": 74.0, "r²SCAN": 76.6, "PBEsol": 74.0, "LDA": 73.2}, "steepest_slope_as_a_field_there_and_back_MV_per_cm": {"r²SCAN+rVV10": [18.6, 17.5], "r²SCAN": [19.2, 17.8], "PBEsol": [19.0, 17.6], "LDA": [20.9, 19.2]}, "reversed_state's_energy_meV_per_formula_unit": {"r²SCAN+rVV10": -5.1, "r²SCAN": -5.1, "PBEsol": -5.9, "LDA": -6.6}, "r²SCAN+rVV10": {"polarisation_normal_to_the_film_uC_per_cm2": 41.6, "anions'_mean_travel_against_the_cations_A": 0.812, "effective_charge_of_an_anion_over_that_travel_e": -2.02, "images": {"charge_switched_uC_per_cm2": [0.0, 9.3, 20.4, 33.9, 50.6, 71.8, 93.6, 113.3, 128.2, 139.3, 148.1], "energy_meV_per_formula_unit": [0.0, 8.0, 37.7, 91.8, 145.3, 169.3, 146.4, 91.6, 36.0, 3.4, -5.1], "largest_force_left_eV_per_A": 0.08}}, "top": {"r²SCAN+rVV10": {"a_b_c_A": [5.365, 5.066, 5.09], "angles_deg": [93.4, 92.3, 92.1], "volume_per_cation_site_A3": 34.47, "by_element": {"Y": {"coordination": 5.8, "bond_A": 2.275, "bader_charge_e": 2.24}, "Hf": {"coordination": 6.1, "bond_A": 2.129, "bader_charge_e": 2.72}, "Zr": {"coordination": 5.9, "bond_A": 2.137, "bader_charge_e": 2.67}, "O": {"coordination": 3.0, "bond_A": 2.128, "bader_charge_e": -1.35}}, "mean_anion_shifts_from_fluorite_A": {"tetragonal_along_a": 0.337, "polar_along_c": 0.609, "antipolar_along_c": 0.608}, "mean_stress_in_the_plane_GPa": 9.8}, "gap_eV": {"r²SCAN+rVV10": 3.93, "HSE06": 4.94}}}}, "easiest_uniform_route": {"r²SCAN": "by the tetragonal structure", "PBEsol": "by the tetragonal structure", "LDA": "by the tetragonal structure", "HSE06": "by the tetragonal structure"}, "lowest_free_path_found": {"search": "PET-MAD relaxed 14 paths, towards 3 reversed states. The one that was kept, by its r²SCAN+rVV10 top, began as the route with the layers changing roles, taken as a moving front. It has 2 high summits in PET-MAD, of which r²SCAN+rVV10 refined 1.", "barrier_meV_per_formula_unit": {"r²SCAN+rVV10": 5.4, "r²SCAN": 2.2, "PBEsol": 3.3, "HSE06": 4.2}, "r²SCAN+rVV10": {"barrier_eV_per_cell": 0.17, "barrier_over_the_lowest_uniform_one": 0.38, "rows_of_oxygen_at_the_top": {"under a fifth of the way": 0, "on their way": 8, "over four fifths of the way": 8}}, "top": {"r²SCAN+rVV10": {"a_b_c_A": [5.28, 5.151, 5.118], "angles_deg": [92.0, 93.0, 92.2], "volume_per_cation_site_A3": 34.7, "by_element": {"Y": {"coordination": 6.5, "bond_A": 2.28, "bader_charge_e": 2.25}, "Hf": {"coordination": 6.1, "bond_A": 2.12, "bader_charge_e": 2.73}, "Zr": {"coordination": 6.3, "bond_A": 2.141, "bader_charge_e": 2.69}, "O": {"coordination": 3.2, "bond_A": 2.139, "bader_charge_e": -1.36}}, "mean_anion_shifts_from_fluorite_A": {"tetragonal_along_a": 0.329, "polar_along_c": -0.119, "antipolar_along_c": 0.136}, "mean_stress_in_the_plane_GPa": 4.7}, "gap_eV": {"r²SCAN+rVV10": 4.07, "HSE06": 5.2}}}, "changes": {"from": "Hf0.5Zr0.5O2 with Y on 6.25% of the cation sites and compensating vacancies on 1.56% of the O sites, as a (111) film at 0% biaxial strain", "the barrier to uniform reversal by the tetragonal structure, in meV per formula unit": {"r²SCAN+rVV10": -34.3, "r²SCAN": -36.4, "PBEsol": -33.4, "LDA": -29.7, "HSE06": -31.2, "methods_agree_on_the_sign": "yes"}, "the barrier to uniform reversal across the cation planes, in meV per formula unit": {"r²SCAN+rVV10": 21.1, "r²SCAN": 22.3, "PBEsol": 19.1, "LDA": 21.1, "HSE06": 21.0, "methods_agree_on_the_sign": "yes"}, "the barrier on the lowest free path found, in meV per formula unit": {"r²SCAN+rVV10": -36.5, "r²SCAN": -39.2, "PBEsol": -36.2, "HSE06": -35.9, "methods_agree_on_the_sign": "yes among these, but there is no value in LDA"}, "the polarisation that reverses by the tetragonal structure, in μC/cm²": {"r²SCAN+rVV10": -11.0, "r²SCAN": -13.2, "PBEsol": -11.0, "LDA": -10.1, "methods_agree_on_the_sign": "yes"}, "the polarisation that reverses across the cation planes, in μC/cm²": {"r²SCAN+rVV10": 7.5, "r²SCAN": 8.9, "PBEsol": 7.6, "LDA": 6.8, "methods_agree_on_the_sign": "yes"}}, "r²SCAN+rVV10_structure_at_the_top_by_the_tetragonal_structure": {"cell_A": [[10.581, -0.148, -0.269], [-0.259, 10.265, -0.269], [-0.259, -0.148, 10.219]], "fractional_positions": {"Y": "0.9878 0.0065 0.0274; 0.2505 0.5011 0.2822", "Hf": "0.9935 0.0031 0.5282; 0.0019 0.2573 0.7758; 0.9934 0.4971 0.5256; 0.0166 0.7452 0.2763; 0.2442 0.2305 0.5280; 0.2414 0.7310 0.5281; 0.5159 0.2464 0.2801; 0.5026 0.2613 0.7717; 0.5039 0.5139 0.0155; 0.4967 0.5108 0.5236; 0.5140 0.7437 0.2711; 0.7578 0.9943 0.7579; 0.7334 0.2384 0.0193; 0.7473 0.2335 0.5216; 0.7373 0.7461 0.0184", "Zr": "0.0196 0.2415 0.2787; 0.9920 0.5049 0.0315; 0.0039 0.7491 0.7753; 0.2530 0.9902 0.2686; 0.2563 0.9830 0.7569; 0.2328 0.2324 0.0092; 0.2521 0.4928 0.7699; 0.2338 0.7398 0.0232; 0.4836 0.0107 0.0227; 0.4935 0.0072 0.5210; 0.5130 0.7605 0.7618; 0.7564 0.0004 0.2669; 0.7544 0.4929 0.2641; 0.7535 0.4976 0.7638; 0.7506 0.7360 0.5121", "O": "0.1478 0.1246 0.1552; 0.1065 0.1038 0.4004; 0.1452 0.1152 0.6511; 0.0909 0.1361 0.8994; 0.1034 0.3683 0.1357; 0.1649 0.3491 0.3971; 0.0908 0.3644 0.6363; 0.1559 0.3722 0.8869; 0.1407 0.6246 0.1528; 0.1039 0.6130 0.4077; 0.1453 0.6156 0.6582; 0.0874 0.6266 0.9075; 0.0938 0.8633 0.1398; 0.1809 0.8464 0.3767; 0.0963 0.8614 0.6239; 0.1640 0.8594 0.8749; 0.3918 0.1613 0.1382; 0.3562 0.1317 0.3987; 0.3962 0.1257 0.6488; 0.3339 0.1135 0.8959; 0.4207 0.3884 0.3716; 0.3475 0.3726 0.6433; 0.4007 0.3691 0.9073; 0.3970 0.6110 0.1476; 0.3674 0.6456 0.4076; 0.3941 0.6225 0.6507; 0.3432 0.6216 0.9032; 0.3316 0.9009 0.1090; 0.4276 0.8993 0.3531; 0.3509 0.8791 0.6151; 0.4157 0.8881 0.8632; 0.6381 0.1174 0.1452; 0.6087 0.1111 0.3947; 0.6452 0.1250 0.6464; 0.5824 0.1335 0.8982; 0.5770 0.3737 0.1401; 0.6756 0.3518 0.3783; 0.5920 0.3740 0.6355; 0.6542 0.3762 0.8862; 0.6486 0.6221 0.1430; 0.6059 0.6079 0.3913; 0.6472 0.6246 0.6407; 0.5936 0.6276 0.8904; 0.5756 0.8570 0.1175; 0.6737 0.8495 0.3653; 0.5986 0.8721 0.6240; 0.6665 0.8694 0.8739; 0.8828 0.1508 0.1477; 0.8589 0.1291 0.3986; 0.8959 0.1340 0.6431; 0.8345 0.1430 0.8852; 0.8299 0.3990 0.1073; 0.9218 0.3918 0.3611; 0.8409 0.3880 0.6168; 0.9103 0.4007 0.8650; 0.8959 0.6415 0.1395; 0.8564 0.6284 0.3894; 0.8970 0.6311 0.6374; 0.8407 0.6428 0.8858; 0.8281 0.8941 0.1208; 0.9245 0.8886 0.3696; 0.8419 0.8915 0.6109; 0.9104 0.8961 0.8530"}}, "notes_on_the_results": {"doubts": ["In r²SCAN, the reversed state of the route with the layers changing roles distorted past our own limits for counting it as that phase, or changed its variant. It ended 0.32 Å rms from the pure polar phase, with 6 atoms over 0.7 Å from its sites, and 40% of the way to the monoclinic phase.", "In PBEsol, the reversed state of the route with the layers changing roles distorted past our own limits for counting it as that phase, or changed its variant. It ended 0.34 Å rms from the pure polar phase, with 7 atoms over 0.7 Å from its sites, and 42% of the way to the monoclinic phase.", "In LDA, the reversed state of the route with the layers changing roles relaxed to a structure nearer to the tetragonal phase. It ended 0.27 Å rms from the pure tetragonal phase, with 0 atoms over 0.7 Å from its sites, and 19% of the way to the monoclinic phase.", "In r²SCAN+rVV10 the band with the layers changing roles ended with a whole force of 0.43 eV/Å on its highest image (a band's largest force left counts only the part across it, for an image that isn't climbing), so its top (22.6 meV per formula unit) isn't counted as this route's barrier, and nor are the other methods'.", "In LDA no saddle was found near the free path's top, so it has no value there."]}, "run_times": ["tighter r²SCAN+rVV10 relaxations of the phases in our DFT code, 6 runs (95 atoms): 48 to 149 s each on 8 vCPUs (AMD EPYC, Intel Xeon).", "one route's r²SCAN+rVV10 relaxations and elastic bands in our DFT code, with starts and steps from PET-MAD, 4 runs (95 atoms): 1,386 to 1,617 s each on 8 vCPUs (Intel Xeon).", "a search for paths with PET-MAD, and its r²SCAN+rVV10 saddles in our DFT code, 2 runs (95 atoms): 940 to 1,503 s each on 16 vCPUs (AMD EPYC).", "r²SCAN+rVV10 single points in our DFT code, with a search for lower electronic states and Bader charges (95 atoms): 2,238 s on 8 vCPUs (Intel Xeon).", "the phases, bands and saddle relaxed again in r²SCAN, in our DFT code, with steps from PET-MAD (95 atoms): 2,576 s on 8 vCPUs (Intel Xeon).", "tighter r²SCAN relaxations of the phases in our DFT code (95 atoms): 217 s on 8 vCPUs (AMD EPYC).", "r²SCAN single points in our DFT code, with a search for lower electronic states (95 atoms): 574 s on 8 vCPUs (AMD EPYC).", "the phases, bands and saddle relaxed again in PBEsol, in our DFT code, with steps from PET-MAD (95 atoms): 1,338 s on 8 vCPUs (Intel Xeon).", "tighter PBEsol relaxations of the phases in our DFT code (95 atoms): 294 s on 8 vCPUs (Intel Xeon).", "PBEsol single points in our DFT code, with a search for lower electronic states (95 atoms): 222 s on 8 vCPUs (Intel Xeon).", "the phases, bands and saddle relaxed again in LDA, in our DFT code, with steps from PET-MAD (95 atoms): 1,726 s on 8 vCPUs (AMD EPYC).", "tighter LDA relaxations of the phases in our DFT code (95 atoms): 354 s on 8 vCPUs (Intel Xeon).", "LDA single points in our DFT code, with a search for lower electronic states (95 atoms): 156 s on 8 vCPUs (Intel Xeon).", "HSE06 single points in our DFT code, with a search for lower electronic states (95 atoms): 1,940 s on 16 vCPUs (AMD EPYC 9R45).", "r²SCAN+rVV10 single points in our DFT code, with a search for lower electronic states and Berry phases (95 atoms): 1,664 s on 8 vCPUs (AMD EPYC).", "r²SCAN single points in our DFT code, with a search for lower electronic states and Berry phases (95 atoms): 1,729 s on 8 vCPUs (Intel Xeon).", "PBEsol single points in our DFT code, with a search for lower electronic states and Berry phases (95 atoms): 418 s on 8 vCPUs (AMD EPYC).", "LDA single points in our DFT code, with a search for lower electronic states and Berry phases (95 atoms): 383 s on 8 vCPUs (Intel Xeon)."]}